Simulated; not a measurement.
{"formula": "WO2", "space_group": "P4_2/mnm", "property": "phonon spectrum", "method": {"name": "harmonic phonons by finite displacements in r²SCAN+U", "program": "The DFT code for the forces and phonopy 4.13 for the interpolation, with our own scripts for the force constants and sums", "known_error": "In our tests on crystals that r²SCAN makes magnetic metals, the highest optical frequency at Γ, without any longitudinal shift, was typically 4% from the measured one and at worst 19% (12 crystals), but it gave a stable ferromagnet (hcp Co) a large imaginary mode in two programs."}, "notes": ["The force constants are from frozen waves at 7 distinct wavevectors, on a superlattice that is at least 11 Å across.", "The electrons are smeared by 0.15 eV, which weakens any anomaly that comes from the Fermi surface.", "The sums over the modes are given whether or not the crystal survives to each temperature, and leave out anharmonicity, thermal expansion, the electrons' part and the spins' part.", "The k-points can move a metal's low modes far: in our tests a denser mesh raised one by half in one metal, and made a large imaginary one real in another.", "The spectrum is that of this magnetic state, and weak moments that the real metal lacks could hide an instability.", "An instability that the Fermi surface causes between the calculated wavevectors could be missed, as could a weak one to a uniform strain.", "The Debye temperature is that of a Debye spectrum with the same mean frequency, and can lie far from the usual one, which rests on the sound waves.", "The dispersion's lines are in the reciprocal axes of the conventional cell, and run from Γ up to the wave that doubles the primitive cell. A point with * is interpolated, which is least sure for the lowest branches, and can make a real mode imaginary.", "The values leave out spin–orbit coupling.", "The remaining notes are on the crystal's structure and ground state.", "The magnetic orders were compared without spin–orbit coupling, which is strong on W, and can change which is lowest.", "r²SCAN+U can choose the wrong magnetic order, or give one to a crystal that really has none."], "caution": "Some of these results are doubtful; see the notes after them.", "structure": {"cell": {"a": 4.649, "c": 3.243}, "sites": [["W", "2a", 0, 0, 0], ["O", "4f", 0.3038, 0.3038, 0]], "relaxed_in": "r²SCAN+U (U = 3 eV on W)", "starting_structure": "a calculated one from the Materials Project"}, "values": {"has_imaginary_modes": false, "highest_frequency_cm-1": 681, "optical_frequencies_at_gamma_cm-1": [151, 169, 229, 229, 343, 343, 373, 450, 450, 489, 548, 564, 564, 654, 658], "frequencies_at_zone_boundary_cm-1": {"M": [60, 60, 115, 115, 209, 209, 275, 275, 405, 405, 423, 423, 519, 519, 559, 559, 654, 654], "X": [104, 104, 148, 148, 171, 171, 275, 275, 385, 385, 447, 447, 492, 492, 625, 625, 669, 669], "A": [132, 132, 164, 164, 258, 258, 272, 272, 308, 308, 487, 487, 514, 514, 554, 554, 680, 680], "R": [140, 140, 158, 158, 274, 274, 290, 290, 330, 330, 501, 501, 526, 526, 613, 613, 627, 627], "Z": [147, 147, 166, 166, 260, 260, 300, 300, 330, 330, 363, 363, 455, 455, 563, 563, 677, 677]}, "dispersion_cm-1": {"(ζ, 0, 0)": {"ζ = 0": [0, 0, 0, 151, 169, 229, 229, 343, 343, 373, 450, 450, 489, 548, 564, 564, 654, 658], "ζ = 1/8*": [21, 46, 48, 150, 173, 226, 229, 337, 349, 377, 448, 450, 488, 543, 570, 576, 656, 658], "ζ = 1/4*": [47, 87, 93, 143, 178, 216, 233, 322, 363, 384, 445, 450, 484, 529, 588, 606, 653, 666], "ζ = 3/8*": [76, 121, 128, 133, 171, 197, 250, 300, 377, 387, 444, 450, 482, 510, 610, 629, 656, 672], "ζ = 1/2": [104, 104, 148, 148, 171, 171, 275, 275, 385, 385, 447, 447, 492, 492, 625, 625, 669, 669]}, "(ζ, ζ, 0)": {"ζ = 0": [0, 0, 0, 151, 169, 229, 229, 343, 343, 373, 450, 450, 489, 548, 564, 564, 654, 658], "ζ = 1/8*": [11, 31, 90, 148, 177, 215, 236, 330, 357, 380, 441, 455, 486, 539, 568, 594, 654, 660], "ζ = 1/4*": [31, 68, 137, 152, 176, 193, 252, 305, 380, 391, 426, 456, 488, 523, 571, 619, 655, 667], "ζ = 3/8*": [51, 101, 110, 122, 195, 205, 268, 283, 398, 400, 421, 434, 508, 518, 565, 582, 657, 664], "ζ = 1/2": [60, 60, 115, 115, 209, 209, 275, 275, 405, 405, 423, 423, 519, 519, 559, 559, 654, 654]}, "(0, 0, ζ)": {"ζ = 0": [0, 0, 0, 151, 169, 229, 229, 343, 343, 373, 450, 450, 489, 548, 564, 564, 654, 658], "ζ = 1/8*": [43, 43, 96, 170, 190, 222, 222, 332, 332, 371, 454, 454, 505, 541, 541, 550, 653, 663], "ζ = 1/4*": [84, 84, 178, 203, 203, 211, 238, 309, 309, 365, 459, 459, 482, 482, 536, 554, 656, 674], "ζ = 3/8*": [123, 123, 181, 181, 236, 248, 290, 296, 296, 353, 406, 406, 458, 458, 559, 559, 666, 680], "ζ = 1/2": [147, 147, 166, 166, 260, 260, 300, 300, 330, 330, 363, 363, 455, 455, 563, 563, 677, 677]}}, "density_of_states": {"bin_width_cm-1": 40, "percent_of_modes": [0, 2, 5, 10, 9, 4, 7, 9, 6, 3, 1, 8, 9, 9, 5, 3, 11, 0]}, "mean_frequency_cm-1": 370, "mean_frequency_by_element_cm-1": {"W": 183, "O": 463}, "debye_temperature_of_the_mean_frequency_K": 710, "widest_gap_cm-1": 0, "zero_point_energy_meV_per_atom": 68.8, "vibrational_free_energy_meV_per_atom": {"50 K": 69, "100 K": 67, "200 K": 59, "298 K": 44, "600 K": -37, "1000 K": -201}, "vibrational_entropy_J_per_K_mol_atoms": {"50 K": 0.9, "100 K": 4.0, "200 K": 11.4, "298 K": 18.0, "600 K": 32.9, "1000 K": 45.0}, "isochoric_heat_capacity_J_per_K_mol_atoms": {"50 K": 2.3, "100 K": 7.0, "200 K": 14.6, "298 K": 18.8, "600 K": 23.1, "1000 K": 24.2}, "isochoric_specific_heat_at_298_K_J_per_g_K": 0.261, "mean_on_site_force_constant_N_per_m": {"W": 453, "O": 222}, "rms_displacement_along_one_axis_at_298_K_Å": {"W": 0.051, "O": 0.07}, "rms_displacement_along_one_axis_at_0_K_Å": {"W": 0.025, "O": 0.052}, "rms_displacement_by_axis_at_298_K_Å": {"W": {"c": 0.046, "perpendicular to c": 0.054}, "O": {"c": 0.063, "perpendicular to c": 0.073}}}, "measured": ["Measured on WO2 (P21/c): heat capacity 55.7 J/(mol K), or 18.6 J/(K·mol of atoms) (298.15 K).", "Measured on WO2 (P21/c): heat capacity 56.1 J/(mol K) (298.15 K, evaluated compilation).", "Measured on WO2 (P21/c): heat capacity 56.1 J/(mol K) (298 K).", "Measured on WO2 (P21/c): standard entropy 12.1 cal/(mol K) (298 K).", "Measured on WO2 (monoclinic, P21/c): standard entropy 12.08 cal/(mol K) (298 K)."], "ground_state": {"method": "r²SCAN+U", "program": "dft", "energy_above_hull_meV_per_atom": 0, "magnetic_order": "ferromagnetic"}, "notes_on_the_results": {"notes": ["The zone's boundary is listed only where a wave doubles the cell. The softest mode there has 92% of its kinetic energy on W, and moves the atoms mostly perpendicular to c. W moves furthest.", "The spectrum has no gap wider than 6 cm⁻¹.", "It's calculated as a metal, without LO–TO splitting, so if the real crystal has a gap, the top of each band of modes may be too low.", "The forces are those of its calculated ferromagnetic order at 0 K.", "The remaining notes are on the crystal's structure and ground state.", "One compound that might be among its lowest competing phases, W₈O₂₁ (from the Materials Project, space group Pbam, with 116 atoms in its primitive cell), went uncalculated, so the energy above the hull may be too low.", "The lowest calculated mixture of competing phases rests on the fitted energy of W, with which that metal's compounds are usually off by 0.1 eV for each of its atoms, and seldom by over 0.3. Alloys and other metal-rich compounds of W are left out in r²SCAN+U, and one of them might lower the mixture.", "The gap depends on the magnetic order: on the k-points of the final runs in r²SCAN+U, an order with opposed spins at +19.4 meV per W has a gap of about 0.6 eV, where the given order has none.", "The crystal comes out as a metal with its U, which suits insulators: a U favours moments, and an order of charges or orbitals that would open a gap can be missed.", "A U works against bonds between atoms of Mo or W, and favours moments in their place: in our tests with r²SCAN, it removed the pairs of MoO₂'s measured structure, and took the real La₂Mo₂O₇ from 9 to 67 meV per atom above the hull. Here such atoms have moments and lie near enough to bond, so those moments, the structure and any gap may be false, and the crystal may seem more stable than it is."]}, "run_times": {"this_property": ["r²SCAN+U single point (6 atoms, 1,536 k-points, spin-polarised): 18 s on 4 vCPUs (AMD EPYC).", "r²SCAN+U single point, 22 runs (spin-polarised): from 22 s (6 atoms, 1,536 k-points) to 2.9 min (24 atoms, 384 k-points) on 16 vCPUs (AMD EPYC), summing to 28 min.", "phonopy, phonon spectrum and thermal properties from given force constants (6 atoms): 2 s on 4 vCPUs (AMD EPYC).", "phonopy, phonon density of states from given force constants (6 atoms): 1 s on 4 vCPUs (AMD EPYC).", "phonopy, phonon dispersion from given force constants (6 atoms): 1 s on 4 vCPUs (AMD EPYC).", "Together these used 7.6 vCPU-hours."]}}